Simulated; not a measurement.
{"formula": "BaSrPdIn", "space_group": "R3m", "property": "electric field gradients and quadrupole couplings", "method": {"name": "r²SCAN+rVV10", "program": "our DFT code", "known_error": "In our tests on 74 crystals, none a known magnet or with a U, 83 quadrupole couplings lay typically 10% from the measured ones, but small ones can be far off, and in four salts with nearly degenerate d orbitals Fe's Mössbauer splittings were mostly 1.6 to 3 times too large."}, "notes": ["The gradients are for atoms at rest. Vzz is the tensor's principal value of largest size. A coupling is the size of eQVzz/h, for the isotope's tabulated quadrupole moment Q (Stone, IAEA, INDC(NDS)-0833, 2021).", "Spin–orbit coupling is left out, which can move the gradients at and beside In. In our tests it moved some heavy elements' by next to nothing, and Bi's in Bi₂Se₃ by over half.", "The gradient at Pd is what is left of large parts that cancel. In our repeats of gradients over 0.3 × 10²¹ V/m² that passed our other checks, our DFT code's and VASP's sizes differed by over a quarter at 3 of 36 sites of Pd and 12 of 55 of Pt.", "The gradients are those of the magnetic state, whose order, uneven filling of the orbitals or slight distortion can give a site a gradient or an asymmetry that the structure's symmetry forbids. Where it makes a site's atoms differ, the largest is given. An NQR line leaves out the hyperfine field of that order, which would split it.", "The remaining notes are on the crystal's structure and ground state.", "r²SCAN+rVV10 can give a metal moments that are too large, or that the real one lacks, and can choose the wrong order."], "caution": "Some of these results are doubtful; see the notes after them.", "structure": {"cell": {"a": 4.707, "c": 24.233}, "sites": [["Ba", "3a", 0, 0, 0], ["Sr", "3a", 0, 0, 0.1722], ["Pd", "3a", 0, 0, 0.4225], ["In", "3a", 0, 0, 0.758]], "relaxed_in": "r²SCAN+rVV10", "starting_structure": "a calculated one from the Alexandria database"}, "values": {"sites": {"Ba": {"Vzz_1e21_V_per_m2": -1.0, "asymmetry": 0.0, "isotope": "137Ba", "quadrupole_coupling_size_MHz": 5.72, "highest_NQR_line_MHz": 2.86}, "Sr": {"Vzz_1e21_V_per_m2": 2.03, "asymmetry": 0.0, "isotope": "87Sr", "quadrupole_coupling_size_MHz": 14.9, "highest_NQR_line_MHz": 2.49}, "Pd": {"Vzz_1e21_V_per_m2": 8.34, "asymmetry": 0.0, "isotope": "105Pd", "quadrupole_coupling_size_MHz": 133, "highest_NQR_line_MHz": 39.9}, "In": {"Vzz_1e21_V_per_m2": 13.9, "asymmetry": 0.0, "Vzz_axis": "along c", "isotope": "115In", "quadrupole_coupling_size_MHz": 259, "highest_NQR_line_MHz": 43.2}}}, "ground_state": {"method": "r²SCAN+rVV10", "program": "our DFT code", "energy_above_hull_meV_per_atom": 113, "magnetic_order": "ferromagnetic", "kind_of_order_is_decided_in_this_method": false}, "notes_on_the_results": {"notes": ["By Löwdin's projections, In's p orbital along the axis of Vzz holds 0.79 electrons, and the two across it 0.77 each on average. These counts move charge from anions to cations, so they compare only between sites with like neighbours, and to about 0.03 electron. In our tests an imbalance of under 0.2 electron followed the gradient poorly.", "At Ba, Sr and Pd, a coarser mesh of k-points may change the gradient by up to a quarter, or by 0.04 × 10²¹ V/m² where it is small.", "The remaining notes are on the crystal's structure and ground state.", "The magnetic order is undecided, since no order with opposed spins was tried."]}, "run_times": {"this_property": ["Our DFT code, r²SCAN+rVV10 single point with electric field gradients, 2 runs (4 atoms, spin-polarised): 3.3 min (2,916 k-points) and 3.7 min (6,912 k-points) on 16 vCPUs (AMD EPYC).", "Our DFT code, r²SCAN+rVV10 single point (4 atoms, 1,372 k-points, spin-polarised): 57 s on 16 vCPUs (AMD EPYC).", "Together these used 2.1 vCPU-hours."]}}